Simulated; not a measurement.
{"formula": "K3AlF6", "space_group": "I4/m", "property": "relaxed structure and ground state", "method": {"name": "r²SCAN-L", "program": "VASP 6.6.1", "in_general": "The crystal is relaxed with density functional theory in VASP, a plane-wave PAW code, using r²SCAN-L, a meta-GGA functional that takes the density's Laplacian in place of the orbitals' kinetic energy, with spin. DFT starts from a learned potential's guess (PET-MAD or PET-OMat) where that lies near the starting structure, and from the starting structure too where the guess goes far. A few collinear magnetic orders are tried wherever a moment survives, and the relaxation keeps the starting symmetry unless such an order lowers it. All this is at 0 K, for perfectly ordered crystals, without zero-point energy, spin–orbit coupling, a Hubbard U or long-range dispersion forces. VASP gives the energies, forces and stresses, and our own optimiser moves the atoms and the cell, with the stress corrected for the finite cutoff. With moments it converges badly in VASP at these settings. In our tests on 16 small magnets a tenth of its runs failed, and only four crystals had a result after four or more hours on 16 CPUs. Four elements that it doesn't take here converged in it to energies that seem too low by over 0.1 eV per atom, and a compound could do the same.", "caveats": ["In our tests this functional took one or more elements, which it isn't run on, to energies that seem too low by over 0.1 eV per atom. A compound could do the same.", "This is β-K₃AlF₆, which is stable only when hot. The form at room temperature is a far larger superstructure, with other rotations of the AlF₆ octahedra."]}, "values": {"volume_Å3_per_atom": 15.0, "density_g_per_cm3": 2.86, "formation_energy_eV_per_atom": -3.289, "band_gap_eV": 7.11, "least_direct_gap_eV": 7.11, "magnetic_order": "none"}, "structure": {"cell": {"a": 13.242, "c": 8.557}, "sites": [["K", "2a", 0, 0, 0], ["K", "4d", 0, 0.5, 0.25], ["K", "8h", 0.2369, 0.4119, 0], ["K", "16i", 0.1059, 0.2151, 0.2264], ["Al", "2b", 0, 0, 0.5], ["Al", "8h", 0.0927, 0.6958, 0], ["F", "4e", 0, 0, 0.29], ["F", "8h", 0.0385, 0.3475, 0], ["F", "8h", 0.0468, 0.8235, 0], ["F", "8h", 0.1361, 0.5684, 0], ["F", "8h", 0.2221, 0.7442, 0], ["F", "8h", 0.3759, 0.5618, 0], ["F", "16i", 0.0941, 0.6978, 0.2131]], "relaxed_in": "r²SCAN-L", "starting_structure": "a calculated one from the Materials Project", "before_relaxation": {"space_group": "I4/m", "cell": {"a": 13.239, "c": 8.56}, "sites": [["K", "2a", 0, 0, 0], ["K", "4d", 0, 0.5, 0.25], ["K", "8h", 0.2368, 0.412, 0], ["K", "16i", 0.1064, 0.2148, 0.226], ["Al", "2b", 0, 0, 0.5], ["Al", "8h", 0.0927, 0.6957, 0], ["F", "4e", 0, 0, 0.2902], ["F", "8h", 0.0385, 0.3467, 0], ["F", "8h", 0.0479, 0.8236, 0], ["F", "8h", 0.1353, 0.5682, 0], ["F", "8h", 0.2222, 0.7432, 0], ["F", "8h", 0.3762, 0.5618, 0], ["F", "16i", 0.0942, 0.6976, 0.2126]]}}, "notes_on_the_results": {"notes": ["Relaxed K₃AlF₆: space group I4/m, 50 atoms in the primitive cell, 15.00 Å³ per atom, 2.86 g/cm³", "Neighbours: K1 has 6 F (4 at 2.42 and 2 at 2.48 Å) [KF₆ octahedron]. K2 has 12 F (4 at 2.92, 4 at 2.94 and 4 at 2.99 Å) [KF₁₂ cuboctahedron]. K3 has 7 F at 2.47 to 2.76 Å [distorted KF₇ pentagonal bipyramid]. K4 has 11 F at 2.70 to 3.22 Å. Al1 and Al2 have 6 F at 1.78 to 1.84 Å [AlF₆ octahedron]. F1 and F4 have 1 Al at 1.78 to 1.80 Å and 5 K (1 at 2.47 to 2.48 and 4 at 2.94 to 3.22 Å). F2 and F5 have 1 Al at 1.83 Å and 5 K at 2.53 to 3.09 Å. F3 and F7 have 1 Al at 1.80 to 1.82 Å and 5 K (1 at 2.42 to 2.51 and 4 at 2.85 to 3.10 Å). F6 has 1 Al at 1.84 Å and 4 K (2 at 2.70 and 2 at 2.71 Å). The shortest K–Al distance is 3.47 Å and K–K 3.53 Å.", "Formation energy: −3.289 eV per atom, from bcc K (space group Im-3m), fcc Al (space group Fm-3m) and F₂ molecules.", "Magnetism: no moments survive from a start with parallel spins.", "Band gap (r²SCAN-L): 7.11 eV, direct, at Γ."]}, "run_times": {"this_calculation": ["The learned potential PET-MAD, first guess at the structure, which DFT may not use (50 atoms): 13 s on 4 vCPUs (Intel Xeon).", "VASP, r²SCAN-L single point, 2 runs (50 atoms): 15 min (3×3×3 k-mesh, spin-polarised, light settings) and 19 min (32 k-points) on 16 vCPUs (AMD EPYC).", "The learned potential PET-OMat, finite-difference Hessian to precondition DFT's relaxation (50 atoms): 13 s on 4 vCPUs (Intel Xeon).", "VASP, r²SCAN-L relaxation (50 atoms, 3×3×3 k-mesh, 3 steps): 16 min on 32 vCPUs (AMD EPYC).", "VASP, r²SCAN-L single point with band energies (50 atoms, 3×3×3 k-mesh, bands at 41 k-points): 53 min on 16 vCPUs (AMD EPYC).", "Together these used 32 vCPU-hours."]}}